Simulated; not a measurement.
{"formula": "Tl2SnTe3", "space_group": "Pnma", "property": "Mössbauer parameters", "of": {"nucleus": "119Sn"}, "method": {"name": "r²SCAN+rVV10", "program": "dft", "known_error": "In our tests its isomer shifts missed 27 measured ones by 0.12 mm/s on average, and its splittings were typically a quarter off, and too large for tin(II)."}, "notes": ["The parameters are for atoms at rest. Velocities are for the γ ray of 23.87 keV. The splitting has the sign of eQVzz, for the excited level's tabulated quadrupole moment Q of −132 mb (Stone, IAEA, INDC(NDS)-0833, 2021).", "The isomer shift is against CaSnO₃ or SnO₂, from the density at the nucleus by a straight line that is fitted to the measured shifts of 27 sites. How well it ranks similar crystals hasn't been tested.", "Spin–orbit coupling is left out, which can move the gradients at and beside Tl, Sn and Te. In our tests it moved some heavy elements' by next to nothing, and Bi's in Bi₂Se₃ by over half.", "The remaining notes are on the crystal's structure and ground state.", "Without spin–orbit coupling, a narrow gap in r²SCAN+rVV10 of a compound of Sb, Te, Hg or Tl can be too wide as well as too narrow.", "With spin–orbit coupling a gap in r²SCAN+rVV10 is usually too narrow, so it needn't be nearer the real one than the gap without."], "caution": "The crystal's structure or ground state is in some doubt; see the notes after the results.", "values": {"sites": {"Sn": {"isomer_shift_mm_per_s": 1.95, "quadrupole_splitting_mm_per_s": -0.5, "Vzz_1e21_V_per_m2": 6.04, "asymmetry": 0.22, "Vzz_axis": "at 85° to its shortest bond (to Te)"}}}, "structure": {"cell": {"a": 8.497, "b": 22.323, "c": 8.564}, "sites": [["Tl", "8d", 0.221, 0.1694, 0.0065], ["Tl", "8d", 0.2409, 0.0135, 0.9819], ["Sn", "8d", 0.2191, 0.1641, 0.5026], ["Te", "4c", 0.046, 0.25, 0.6738], ["Te", "4c", 0.3908, 0.25, 0.3277], ["Te", "8d", 0.0356, 0.0916, 0.3149], ["Te", "8d", 0.0803, 0.5991, 0.1896]], "relaxed_in": "r²SCAN+rVV10", "starting_structure": "a calculated one from the Materials Project"}, "ground_state": {"method": "r²SCAN+rVV10", "program": "dft", "energy_above_hull_meV_per_atom": 0, "magnetic_order": "none"}, "notes_on_the_results": {"notes": ["By Löwdin's projections, Sn's valence shell holds 1.41 s and 2.23 p electrons, of which the p orbital along the axis of Vzz holds 0.73 electrons, and the two across it 0.75 each on average. These counts move charge from anions to cations, so they compare only between sites with like neighbours, and to about 0.03 electron. In our tests an imbalance of under 0.2 electron followed the gradient poorly. In a few test crystals an s electron was worth about +3.6 mm/s of shift, and a p electron −0.4.", "The remaining notes are on the crystal's structure and ground state.", "Learned potentials relaxed some other structures of this formula and put them higher, and DFT didn't calculate them, so one may still be lower.", "The ground state's band edges weren't searched for again with spin–orbit coupling, so its gap with that may be too wide."]}, "run_times": {"this_property": ["r²SCAN+rVV10 single point with electric field gradients (48 atoms, 36 k-points): 2.5 min on 16 vCPUs (Intel Xeon).", "r²SCAN+rVV10 single point (48 atoms, 36 k-points): 2.7 min on 16 vCPUs (Intel Xeon).", "Together these used 83 vCPU-minutes."]}}